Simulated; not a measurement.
{"formula": "NH4Sn(HPO4)F", "space_group": "Pnma", "property": "orbital make-up of the electronic states", "method": {"name": "r²SCAN+rVV10, with Löwdin's projections of the states", "program": "our DFT code", "known_error": "In our tests on 61 crystals, our DFT code and VASP agreed within 0.05 eV on a centre and 1 point on a share nine times in ten, but another choice of orbitals often changes a share by 10 to 60% of itself, and typically moves a centre by 0.1 eV, or by 0.3 for an early metal's d and 0.7 for a metal's p."}, "notes": ["Our DFT code projects the states on free atoms' orbitals, made orthogonal by Löwdin's method, and our own script averages over energy, so counts and shares are approximate.", "A shell's centre is the mean energy of the middle 80% of its filled states, over all its element's atoms, and its marks are the means around their 10% and 90% points. Its count includes its share of the bonds, so a formally empty shell has one too.", "What a shell has below the lowest energy that is counted, as in the 2s bands of N, O and F, is left out, so its count can be short.", "Energies are from the valence-band top, and states are counted down to −12 eV, or −17 for Sn 5s. A shell may have gaps between its marks, so its centre is a mean and needn't be a level. Weight in a distant band can pull a mark far out, and the centre too.", "The shares of the highest filled and the lowest empty state are means over any states that are degenerate with them. Those within 0.3 eV can differ, since a flatter band nearby can outweigh that state.", "The rest of the states lies in shells that aren't named, such as most elements' outer s, or in no orbital, as between the atoms.", "These states are calculated without spin–orbit coupling, which would split Sn 5p.", "The remaining notes are on the crystal's structure and ground state.", "The gap in r²SCAN+rVV10 is typically 20 to 30% too narrow, by our tests."], "structure": {"cell": {"a": 6.648, "b": 5.277, "c": 14.779}, "sites": [["N", "4c", 0.2024, 0.25, 0.0011], ["H", "4c", 0.0689, 0.25, 0.0365], ["H", "4c", 0.3202, 0.25, 0.0458], ["H", "4c", 0.4541, 0.25, 0.6685], ["H", "8d", 0.2116, 0.0903, 0.9619], ["Sn", "4c", 0.1491, 0.25, 0.2993], ["P", "4c", 0.1246, 0.25, 0.6617], ["O", "4c", 0.1377, 0.25, 0.7646], ["O", "4c", 0.3444, 0.25, 0.6211], ["O", "8d", 0.0186, 0.014, 0.6233], ["F", "4c", 0.3354, 0.25, 0.4105]], "relaxed_in": "r²SCAN+rVV10", "starting_structure": "a measured one from the Crystallography Open Database"}, "values": {"filled_shells": {"N 2p": {"electrons_per_atom": 4.2, "centre_eV": -7.91, "lower_mark_eV": -8.2, "upper_mark_eV": -6.0}, "H 1s": {"electrons_per_atom": 0.4, "centre_eV": -7.98, "lower_mark_eV": -8.9, "upper_mark_eV": -6.8}, "Sn 5s": {"electrons_per_atom": 1.6, "centre_eV": -3.48, "lower_mark_eV": -8.0, "upper_mark_eV": -0.3}, "Sn 5p": {"electrons_per_atom": 1.1, "centre_eV": -3.28, "lower_mark_eV": -6.5, "upper_mark_eV": -0.4}, "P 3p": {"electrons_per_atom": 1.1, "centre_eV": -5.97, "lower_mark_eV": -8.4, "upper_mark_eV": -3.9}, "O 2p": {"electrons_per_atom": 5.0, "centre_eV": -3.73, "lower_mark_eV": -7.7, "upper_mark_eV": -1.5}, "F 2p": {"electrons_per_atom": 5.6, "centre_eV": -3.96, "lower_mark_eV": -5.9, "upper_mark_eV": -3.1}}, "shares_within_0.3_eV_of_the_valence_band_top_percent": {"Sn 5s": 42, "O 2p": 33, "Sn 5p": 18, "F 2p": 4, "P 3p": 1, "the rest": 2}, "shares_within_0.3_eV_of_the_conduction_band_bottom_percent": {"Sn 5p": 77, "O 2p": 8, "F 2p": 5, "Sn 5s": 1, "the rest": 8}, "shares_of_the_highest_filled_state_percent": {"Sn 5s": 43, "O 2p": 34, "Sn 5p": 18, "F 2p": 3, "the rest": 1}, "shares_of_the_lowest_empty_state_percent": {"Sn 5p": 78, "O 2p": 7, "F 2p": 5, "the rest": 8}}, "ground_state": {"method": "r²SCAN+rVV10", "program": "our DFT code", "energy_above_hull_meV_per_atom": 0, "magnetic_order": "none"}, "run_times": {"this_property": ["Our DFT code, r²SCAN+rVV10 single point with density of states (52 atoms, 60 k-points, 396-point k-mesh for the density of states): 70 s on 16 vCPUs (AMD EPYC)."]}}